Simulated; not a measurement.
{"title": "GeH₂(g) + Cl* → GeH₂Cl*, at a surface Ge atom next to Si on Cl-covered Si(001)-2×1", "sort": "insertion in a surface bond", "process": "epitaxy on Si from the vapour, or its doping, pretreatment or contamination", "equation": "GeH₂(g) + Cl* → GeH₂Cl*", "surface": "Cl-covered Si(001)-2×1: rows of dimers, eight to a cell. Each dangling bond bears Cl. The site is the two atoms of one dimer (Ge and Si), which each bear Cl. The step takes place at the first of those two atoms. In the equation, * marks a group on the surface.", "molecules": ["germylene"], "series": [{"series": "insertion in a surface bond, as the reaction changes (crystal: Si; face: (001)-2×1; cover of the other sites: Cl; at a surface Ge atom next to Si)", "what_changes": "the reaction", "here": "GeH₂(g) + Cl* → GeH₂Cl*"}, {"series": "insertion in a surface bond, as the site's atoms change (reaction: GeH₂(g) + Cl* → GeH₂Cl*; crystal: Si; face: (001)-2×1; cover of the other sites: Cl)", "what_changes": "the site's atoms", "here": "at a surface Ge atom next to Si"}], "method": {"slab": "The slab has 7 atomic layers, and was built at the bulk's r²SCAN+rVV10 lattice constants. Its lowest two layers are held, as is the underside's ending of H. The top's reconstruction and cover were chosen, and weren't tested against others. For this record DFT relaxed all but the 64 held atoms of the slab's 160 (GeSi₁₁₁H₃₂Cl₁₆), in a periodic cell of 15.37 by 15.37 Å at 90° (2.36 nm²) that is 27.5 Å high.", "dft": "Plane-wave PAW DFT in our DFT code, with a cutoff of 510 eV (around which the plane waves fade out), the single k-point (0.25, 0.25), Gaussian smearing of 0.02 eV and a dipole correction. Each gas is one molecule in a box, at the same cutoff. Structures were converged on r²SCAN+rVV10's own forces, to 0.03 eV/Å unless a doubt says otherwise, by our optimiser, in which a learned potential only chooses the next point. Each energy is then a single point with a search for lower electronic states, magnetic ones included. The values in HSE06-D3(BJ), rev-vdW-DF2, RPBE and ωB97M-V are such single points on r²SCAN+rVV10's structures, and not those methods' own minima or saddles. RPBE has no dispersion term, so can put a state that dispersion binds, as it does a large adsorbed molecule, far too high. The values on a finer k-mesh are single points on the same structures. VASP 6.6.1 repeated r²SCAN+rVV10's single points, with its own PAW datasets and a cutoff of 600 eV.", "search": "Paths were searched with the potential PET-MAD (PET-MAD-S 1.6, learned from r²SCAN without spin), with D3(BJ) added. From 1 choice of reacting atoms it relaxed 101 poses with the bonds half made, tried to climb from 7 of them to saddles, and drove the bonds from 10 other starts, and found 9 paths, repeats included. One of the lowest paths was then tried in DFT. Each saddle has a negative curvature in DFT, and was followed down on both sides. A lower path, or another reaction altogether, may exist. Any barrier between the gas and the path's start wasn't searched for in DFT.", "clusters": "A value “on a cluster” is the slab's in ωB97M-V, plus the named method's less ωB97M-V's on H11ClGe2Si3, which is cut from each structure around the reacting atoms, with H on its 9 cut bonds. A gas is its own cluster. Those runs are our DFT code's, all-electron and scalar-relativistic, with the functionals in x2c-TZVPPall with added diffuse functions, and with no counterpoise correction. CCSD(T) is on restricted Hartree–Fock orbitals, with a frozen core and frozen natural orbitals, in x2c-TZVPPall, and MP2 adds the step to x2c-QZVPPall with diffuse functions, without extrapolating. Whatever the cluster leaves out, such as most of a molecule's binding by dispersion, stays the hybrid's. As a test of the cut, the change from r²SCAN+rVV10 to ωB97M-V in the reaction energy differs by 0.11 eV between cluster and slab, or 5% of that value.", "zero_point_terms": "They are harmonic, from the vibrations of 8 atoms at and around the reacting bonds, with all the others held. Each is for r²SCAN+rVV10's own states, and needn't suit a method whose value is between others.", "warnings": "The optimiser's points go through the program's interface for dynamics, which can warn of a trajectory's energy whenever the search jumps to an unrelated structure. A real change of electronic state at a given structure shows against its single point, and is then listed as a doubt."}, "known_errors": ["This sort of step hasn't been checked against measurements. Where 17 of our saddles' energies from the gas were set against experiments, mostly for small molecules on silicon and metals, r²SCAN+rVV10 was off by 0.38 eV on average (70% of their mean size), and too low in 16. On the same structures the error was 0.30 eV (55%) in rev-vdW-DF2, 0.28 eV (51%) in RPBE.", "In 94 random steps of this kind, a second search with two to four times the tries found a path more than 0.1 eV lower, or one with no barrier, in 6, where barriers averaged 1.0 eV. Six slower ones hadn't ended, and neither search can find a mechanism that wasn't among its routes.", "On our structures, mostly of non-metals, VASP's single points repeated 133 of r²SCAN+rVV10's barriers to 0.008 eV on average (1% of their mean size), and 159 reaction energies to 0.012 eV (1%). A finer k-mesh moved such values by under 0.01 eV on average (under 1%), and by 0.17 eV at most.", "Energies are electronic ones, extrapolated to no smearing, with no zero-point, thermal or entropy terms and no spin–orbit coupling. They hold for this slab and coverage, and the slab's size wasn't varied for this case."], "doubts": ["Some of these results are doubtful; see the notes after them."], "reacting_bonds": {"site_and_mechanism": "the Ge atom enters the Ge–Cl bond", "bonds_to_form": ["Ge161–Ge11", "Ge161–Cl159"], "bonds_to_break": ["Ge11–Cl159"]}, "outcome": "One saddle was found on the path.", "values": [{"quantity": "barrier", "definition": "The energy of the saddle less that of the path's start.", "eV": {"r²SCAN+rVV10": 0.07, "CCSD(T) on a cluster": 0.17, "HSE06-D3(BJ)": 0.12, "rev-vdW-DF2": 0.08, "RPBE": 0.04, "ωB97M-V": 0.18, "r²SCAN+rVV10 on a finer k-mesh": 0.07, "r²SCAN+rVV10 in VASP": 0.07}, "agreement": "The slab's 4 methods with dispersion span 0.11 eV.", "zero_point_term_to_add_eV": {"r²SCAN+rVV10": -0.01}}, {"quantity": "saddle's energy from the gas", "definition": "The energy of the saddle less that of the reactants apart. It's negative where the saddle lies below the gas's level.", "eV": {"r²SCAN+rVV10": -0.53, "CCSD(T) on a cluster": -0.28, "HSE06-D3(BJ)": -0.53, "rev-vdW-DF2": -0.46, "RPBE": 0.21, "ωB97M-V": -0.3, "r²SCAN+rVV10 on a finer k-mesh": -0.53, "r²SCAN+rVV10 in VASP": -0.54}, "agreement": "The slab's 4 methods with dispersion agree on the sign, and span 0.23 eV, or 43% of r²SCAN+rVV10's value. RPBE, without dispersion, has the opposite sign to r²SCAN+rVV10.", "zero_point_term_to_add_eV": {"r²SCAN+rVV10": 0.1}}, {"quantity": "reverse barrier", "definition": "The energy of the saddle less that of the path's end.", "eV": {"r²SCAN+rVV10": 1.71, "CCSD(T) on a cluster": 1.88, "HSE06-D3(BJ)": 1.72, "rev-vdW-DF2": 1.46, "RPBE": 1.44, "ωB97M-V": 1.77, "r²SCAN+rVV10 on a finer k-mesh": 1.71, "r²SCAN+rVV10 in VASP": 1.71}, "agreement": "The slab's 4 methods with dispersion span 0.31 eV, or 18% of r²SCAN+rVV10's value.", "zero_point_term_to_add_eV": {"r²SCAN+rVV10": -0.06}}, {"quantity": "largest rise", "definition": "Each method's own largest rise from one state to a later one, between the reactants and the products, among the states that it calculated. In r²SCAN+rVV10 it's from the path's start to the saddle.", "eV": {"r²SCAN+rVV10": 0.07, "CCSD(T) on a cluster": 0.17, "HSE06-D3(BJ)": 0.12, "rev-vdW-DF2": 0.08, "RPBE": 0.21, "ωB97M-V": 0.18, "r²SCAN+rVV10 on a finer k-mesh": 0.07, "r²SCAN+rVV10 in VASP": 0.07}, "agreement": "The slab's 4 methods with dispersion span 0.11 eV.", "zero_point_term_to_add_eV": {"r²SCAN+rVV10": -0.01}}, {"quantity": "adsorption energy", "definition": "The energy of the path's start less that of the reactants apart. It's negative where the gas binds, before it reacts. Only places near the reacting sites were searched.", "eV": {"r²SCAN+rVV10": -0.6, "CCSD(T) on a cluster": -0.45, "HSE06-D3(BJ)": -0.65, "rev-vdW-DF2": -0.53, "RPBE": 0.17, "ωB97M-V": -0.48, "r²SCAN+rVV10 on a finer k-mesh": -0.6, "r²SCAN+rVV10 in VASP": -0.61}, "agreement": "The slab's 4 methods with dispersion agree on the sign, and span 0.17 eV, or 28% of r²SCAN+rVV10's value. RPBE, without dispersion, has the opposite sign to r²SCAN+rVV10.", "zero_point_term_to_add_eV": {"r²SCAN+rVV10": 0.11}}, {"quantity": "reaction energy", "definition": "The energy of the path's end less that of the reactants apart. It's negative where the step releases energy. The product is the minimum in which this path ends, and may not be the lowest.", "eV": {"r²SCAN+rVV10": -2.24, "CCSD(T) on a cluster": -2.17, "HSE06-D3(BJ)": -2.26, "rev-vdW-DF2": -1.92, "RPBE": -1.23, "ωB97M-V": -2.08, "r²SCAN+rVV10 on a finer k-mesh": -2.24, "r²SCAN+rVV10 in VASP": -2.25}, "agreement": "The slab's 4 methods with dispersion agree on the sign, and span 0.34 eV, or 15% of r²SCAN+rVV10's value. RPBE, without dispersion, has the same sign as r²SCAN+rVV10.", "zero_point_term_to_add_eV": {"r²SCAN+rVV10": 0.16}}], "rate_constants": {"about": "log₁₀ of rates in s⁻¹ over one saddle at one site, by harmonic transition-state theory. Each takes its method's energies, and r²SCAN+rVV10's quantum vibrations of the atoms that the zero-point terms cover, with those under 50 cm⁻¹ raised to that. The spread is that of the methods with dispersion. It isn't the whole error, since tunnelling, other paths, anharmonic motion and the other atoms' entropy are left out. None is given where a barrier is too low for the theory, or from a molecule that the method binds by under 3kT. They haven't been checked against measurements, and aren't rates of growth or etching.", "tables": [{"of": "From the gas over the saddle. It's for a free site and an ideal gas at 1 Torr, and holds while adsorbed molecules mostly desorb again. None is given where they would mostly fill the site.", "rates": [{"celsius": 400, "log10_per_second": {"r²SCAN+rVV10": null, "CCSD(T) on a cluster": 2.8, "HSE06-D3(BJ)": null, "rev-vdW-DF2": 4.2, "RPBE": -0.8, "ωB97M-V": 3.0}}, {"celsius": 600, "log10_per_second": {"r²SCAN+rVV10": 4.0, "CCSD(T) on a cluster": 2.6, "HSE06-D3(BJ)": 4.1, "rev-vdW-DF2": 3.6, "RPBE": -0.2, "ωB97M-V": 2.7}, "spread_in_decades": 1.5}, {"celsius": 800, "log10_per_second": {"r²SCAN+rVV10": 3.7, "CCSD(T) on a cluster": 2.5, "HSE06-D3(BJ)": 3.7, "rev-vdW-DF2": 3.3, "RPBE": 0.2, "ωB97M-V": 2.6}, "spread_in_decades": 1.2}, {"celsius": 1000, "log10_per_second": {"r²SCAN+rVV10": 3.4, "CCSD(T) on a cluster": 2.5, "HSE06-D3(BJ)": 3.5, "rev-vdW-DF2": 3.2, "RPBE": 0.5, "ωB97M-V": 2.5}, "spread_in_decades": 1.0}]}, {"of": "From the path's start over the saddle. The molecule can desorb instead, so this doesn't rank gases by how readily they react.", "rates": [{"celsius": 400, "log10_per_second": {"r²SCAN+rVV10": 11.9, "CCSD(T) on a cluster": 11.2, "HSE06-D3(BJ)": 11.6, "rev-vdW-DF2": 11.9, "RPBE": null, "ωB97M-V": 11.1}, "spread_in_decades": 0.8}, {"celsius": 600, "log10_per_second": {"r²SCAN+rVV10": 12.1, "CCSD(T) on a cluster": 11.5, "HSE06-D3(BJ)": 11.8, "rev-vdW-DF2": 12.0, "RPBE": null, "ωB97M-V": 11.4}, "spread_in_decades": 0.7}, {"celsius": 800, "log10_per_second": {"r²SCAN+rVV10": 12.1, "CCSD(T) on a cluster": 11.7, "HSE06-D3(BJ)": 11.9, "rev-vdW-DF2": 12.1, "RPBE": null, "ωB97M-V": 11.6}, "spread_in_decades": 0.5}, {"celsius": 1000, "log10_per_second": {"r²SCAN+rVV10": 12.2, "CCSD(T) on a cluster": 11.8, "HSE06-D3(BJ)": 12.0, "rev-vdW-DF2": 12.2, "RPBE": null, "ωB97M-V": 11.8}, "spread_in_decades": 0.4}]}, {"of": "Backwards from the path's end over the saddle.", "rates": [{"celsius": 400, "log10_per_second": {"r²SCAN+rVV10": 0.5, "CCSD(T) on a cluster": -0.8, "HSE06-D3(BJ)": 0.4, "rev-vdW-DF2": 2.4, "RPBE": 2.5, "ωB97M-V": 0.0}, "spread_in_decades": 3.2}, {"celsius": 600, "log10_per_second": {"r²SCAN+rVV10": 3.4, "CCSD(T) on a cluster": 2.4, "HSE06-D3(BJ)": 3.3, "rev-vdW-DF2": 4.8, "RPBE": 5.0, "ωB97M-V": 3.0}, "spread_in_decades": 2.4}, {"celsius": 800, "log10_per_second": {"r²SCAN+rVV10": 5.2, "CCSD(T) on a cluster": 4.4, "HSE06-D3(BJ)": 5.2, "rev-vdW-DF2": 6.4, "RPBE": 6.5, "ωB97M-V": 4.9}, "spread_in_decades": 2.0}, {"celsius": 1000, "log10_per_second": {"r²SCAN+rVV10": 6.5, "CCSD(T) on a cluster": 5.8, "HSE06-D3(BJ)": 6.4, "rev-vdW-DF2": 7.4, "RPBE": 7.5, "ωB97M-V": 6.2}, "spread_in_decades": 1.6}]}]}, "states": {"about": "All of these are r²SCAN+rVV10's, unless a key names another method. An atom's number is its place in the cell, and a bonded neighbour is any atom within about 1.3 times the sum of the covalent radii, which at a saddle can be a mere contact. Energies count from the surface before the step, with any arriving gas far away. An imaginary wavenumber is from DFT's curvature along a direction that the optimiser's model gave, so its size is a lower limit. Stiff vibrations are the harmonic ones above 1300 cm⁻¹, of the atoms around the reacting bonds alone. Bader's charges are left out where their basins were doubtful, and on a slab with covalent bonds between like atoms, where their signs can mislead. Löwdin's are on another scale, and are too positive by the electrons that their orbitals miss, as their mean shows. A slab's gap and edges are those of the whole thin slab at its k-points, surface states and underside included, so they aren't the material's own. Those points omit Γ, so they can overstate even the slab's gap, and serve only to compare states. Where a molecule has no bound empty level, its LUMO is a state of its box. The dipole is the whole cell's, and is positive where its positive end is on top.", "in_order": [{"state": "the surface before the step", "is": "a minimum", "lengths_Å": {"Ge11–Cl159": 2.16}, "bonded_neighbours_Å": {"Ge11": "Cl159 2.16, Si23 2.40, Si27 2.40, Si12 2.46", "Cl159": "Ge11 2.16"}, "loewdin_charges_e": {"Ge11": 0.25, "Cl159": -0.22, "mean of all atoms": 0.04}, "gap_eV": {"r²SCAN+rVV10": 1.84, "HSE06-D3(BJ)": 2.31}, "band_edges_from_the_vacuum_eV": {"r²SCAN+rVV10": {"highest_filled": -6.41, "lowest_empty": -4.57}, "HSE06-D3(BJ)": {"highest_filled": -6.75, "lowest_empty": -4.44}}, "dipole_e_Å": -1.24}, {"state": "the arriving gas", "is": "a molecule of GeH₂", "stiff_vibrations_per_cm": [1905, 1916], "bonded_neighbours_Å": {"Ge161": "H162 1.59, H163 1.59"}, "loewdin_charges_e": {"Ge161": 0.25, "mean of all atoms": 0.04}, "homo_lumo_gap_eV": {"r²SCAN+rVV10": 2.47, "HSE06-D3(BJ)": 3.18}}, {"state": "the path's start", "is": "a minimum", "energy_eV": -0.6, "lengths_Å": {"Ge161–Ge11": 3.28, "Ge161–Cl159": 2.53, "Ge11–Cl159": 2.25}, "stiff_vibrations_per_cm": [1961, 1984], "bonded_neighbours_Å": {"Ge11": "Cl159 2.25, Si23 2.40, Si27 2.41, Si12 2.48", "Cl159": "Ge11 2.25, Ge161 2.53", "Ge161": "H163 1.56, H162 1.56, Cl159 2.53"}, "loewdin_charges_e": {"Ge11": 0.22, "Cl159": -0.1, "Ge161": 0.09, "mean of all atoms": 0.04}, "gap_eV": {"r²SCAN+rVV10": 1.43, "HSE06-D3(BJ)": 1.85}, "dipole_e_Å": -1.22}, {"state": "the saddle", "is": "a saddle", "energy_eV": -0.53, "lengths_Å": {"Ge161–Ge11": 2.89, "Ge161–Cl159": 2.48, "Ge11–Cl159": 2.32}, "angles_deg": {"Cl159–Ge11–Ge161": 56, "Ge11–Cl159–Ge161": 74}, "imaginary_wavenumber_per_cm": 67, "stiff_vibrations_per_cm": [1970, 2002], "bonded_neighbours_Å": {"Ge11": "Cl159 2.32, Si27 2.40, Si23 2.44, Si12 2.48", "Cl159": "Ge11 2.32, Ge161 2.48", "Ge161": "H163 1.56, H162 1.56, Cl159 2.48"}, "loewdin_charges_e": {"Ge11": 0.2, "Cl159": -0.14, "Ge161": 0.16, "mean of all atoms": 0.04}, "gap_eV": {"r²SCAN+rVV10": 1.37, "HSE06-D3(BJ)": 1.78}, "dipole_e_Å": -1.16}, {"state": "the path's end", "is": "a minimum", "energy_eV": -2.24, "lengths_Å": {"Ge161–Ge11": 2.42, "Ge161–Cl159": 2.16, "Ge11–Cl159": 3.57}, "stiff_vibrations_per_cm": [2137, 2168], "bonded_neighbours_Å": {"Ge11": "Si27 2.39, Si23 2.40, Si12 2.44, Ge161 2.42", "Cl159": "Ge161 2.16", "Ge161": "H163 1.52, H162 1.52, Cl159 2.16, Ge11 2.42"}, "loewdin_charges_e": {"Ge11": -0.09, "Cl159": -0.26, "Ge161": 0.52, "mean of all atoms": 0.04}, "gap_eV": {"r²SCAN+rVV10": 1.85, "HSE06-D3(BJ)": 2.32}, "dipole_e_Å": -1.03}]}, "structures": {"about": "Positions in Å of the reacting groups and the atoms that hold them, with the vacuum along +z. The slab is periodic in its plane, so two bonded atoms may be printed a cell apart. The minima and saddles are r²SCAN+rVV10's.", "the path's start": "Ge11 8.48 7.66 14.97; Si12 10.96 7.67 14.98; Si23 7.77 5.71 13.76; Si27 7.78 9.64 13.80; Cl159 7.61 7.60 17.05; Ge161 9.38 9.30 17.67; H162 10.05 8.26 18.63; H163 8.48 9.99 18.74", "the saddle": "Ge11 8.47 7.73 15.04; Si12 10.95 7.65 14.97; Si23 7.79 5.76 13.78; Si27 7.77 9.66 13.80; Cl159 7.05 7.39 16.84; Ge161 8.95 8.73 17.71; H162 9.44 7.52 18.57; H163 8.12 9.50 18.78", "the path's end": "Ge11 8.41 7.71 15.05; Si12 10.85 7.69 14.98; Si23 7.78 5.73 13.85; Si27 7.78 9.63 13.76; Cl159 6.06 6.05 17.16; Ge161 7.48 7.67 17.29; H162 8.49 7.28 18.36; H163 6.66 8.90 17.65"}, "notes_on_the_results": {"doubts": ["One of the potential's lowest adsorbed complexes reacted as DFT relaxed it, by this step or another, so there may be a way with no barrier, or a deeper well before the saddle."]}, "run_times": ["relaxations with the learned potential PET-MAD and D3(BJ) (160 atoms): 21 s on 8 vCPUs (Intel Xeon).", "search for the step's paths with the learned potential PET-MAD and D3(BJ) (163 atoms): 2,257 s on 16 vCPUs (Intel Xeon).", "r²SCAN+rVV10 relaxation in our DFT code, with the learned potential PET-MAD choosing the steps, 3 runs (160 to 163 atoms): 72 to 291 s each on 16 vCPUs (AMD EPYC).", "r²SCAN+rVV10 single point in our DFT code, with a search for lower electronic states, 6 runs (160 to 163 atoms): 97 to 275 s each on 16 vCPUs (AMD EPYC, Intel Xeon).", "r²SCAN+rVV10 relaxation of a molecule in our DFT code, with the learned potential PET-MAD choosing the steps (3 atoms): 18 s on 8 vCPUs (AMD EPYC).", "r²SCAN+rVV10 single point of a molecule in our DFT code, with a search for lower electronic states, 2 runs (3 atoms): 21 to 34 s each on 8 vCPUs (AMD EPYC).", "r²SCAN+rVV10 search for saddles and their ends in our DFT code, with the learned potential PET-MAD choosing the steps (163 atoms): 706 s on 16 vCPUs (AMD EPYC).", "rev-vdW-DF2 single point of a molecule in our DFT code, with a search for lower electronic states (3 atoms): 18 s on 8 vCPUs (AMD EPYC).", "RPBE single point of a molecule in our DFT code, with a search for lower electronic states (3 atoms): 14 s on 8 vCPUs (AMD EPYC).", "HSE06-D3(BJ) single point of a molecule in our DFT code, with a search for lower electronic states (3 atoms): 18 s on 8 vCPUs (AMD EPYC).", "ωB97M-V single point of a molecule in our DFT code, with a search for lower electronic states (3 atoms): 42 s on 8 vCPUs (AMD EPYC).", "rev-vdW-DF2 single point in our DFT code, with a search for lower electronic states (160 atoms): 65 s on 16 vCPUs (AMD EPYC).", "RPBE single point in our DFT code, with a search for lower electronic states (160 atoms): 53 s on 16 vCPUs (AMD EPYC).", "HSE06-D3(BJ) single point in our DFT code, with a search for lower electronic states (160 atoms): 21 s on one H200.", "ωB97M-V single point in our DFT code, with a search for lower electronic states (160 atoms): 74 s on one H200.", "r²SCAN+rVV10 single point in our DFT code, with a search for lower electronic states (160 atoms): 460 s on 32 vCPUs (AMD EPYC).", "rev-vdW-DF2 single points on 3 structures in our DFT code, with a search for lower electronic states (163 atoms): 265 s on 16 vCPUs (AMD EPYC).", "RPBE single points on 3 structures in our DFT code, with a search for lower electronic states (163 atoms): 223 s on 16 vCPUs (AMD EPYC).", "HSE06-D3(BJ) single points on 3 structures in our DFT code, with a search for lower electronic states (163 atoms): 77 s on one H200.", "ωB97M-V single points on 3 structures in our DFT code, with a search for lower electronic states (163 atoms): 234 s on one H200.", "r²SCAN+rVV10 single points on 3 structures in our DFT code, with a search for lower electronic states (163 atoms): 2,118 s on 32 vCPUs (Intel Xeon).", "r²SCAN+rVV10 force constants by finite differences in our DFT code, 4 runs (160 to 163 atoms): 378 to 1,123 s each on 16 vCPUs (AMD EPYC).", "r²SCAN+rVV10 force constants by finite differences in our DFT code (3 atoms): 59 s on 8 vCPUs (Intel Xeon).", "single points of a molecule or a capped cluster in HSE06-D3(BJ), ωB97M-V, r²SCAN+rVV10, in a triple-zeta basis, in our DFT code, 5 runs (3 to 17 atoms): 6 to 22 s each on 8 vCPUs (AMD EPYC, Intel Xeon).", "CCSD(T) of a molecule or a capped cluster in a triple-zeta basis, with MP2 in a quadruple-zeta one, in our DFT code, 4 runs (14 to 17 atoms): 55 to 139 s each on 16 vCPUs (AMD EPYC, Intel Xeon).", "CCSD(T) of a molecule or a capped cluster in a triple-zeta basis, with MP2 in a quadruple-zeta one, in our DFT code (3 atoms): 8 s on 8 vCPUs (Intel Xeon)."]}